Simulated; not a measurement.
{"formula": "Mo(PO4)F", "space_group": "C2/m", "property": "orbital make-up of the electronic states", "method": {"name": "r²SCAN+U (U = 2.7 eV on Mo), with Löwdin's projections of the states", "program": "our DFT code", "known_error": "In our tests on eleven compounds of Cr to Ni, VASP's U, which acts on other orbitals than our DFT code's, gave the d states 1 to 9 points more of the valence edge, in one made the lowest empty state another band's, and moved the d states' centre up by up to 0.4 eV and the anion's p down by up to 0.6 in the five where those were compared, while another choice of orbitals often changes a share by 10 to 60% of itself."}, "notes": ["Our DFT code projects the states on free atoms' orbitals, made orthogonal by Löwdin's method, and our own script averages over energy, so counts and shares are approximate.", "A shell's centre is the mean energy of the middle 80% of its filled states, over all its element's atoms, and its marks are the means around their 10% and 90% points. Its count includes its share of the bonds, so a formally empty shell has one too.", "What a shell has below the lowest energy that is counted, as in the 2s bands of N, O and F, is left out, so its count can be short.", "Energies are from the valence-band top, and states are counted down to −12 eV. A shell may have gaps between its marks, so its centre is a mean and needn't be a level. Weight in a distant band can pull a mark far out, and the centre too.", "The U lowers the filled states of the shell that it acts on and raises the empty ones, so these figures depend on its size.", "The shares of the highest filled and the lowest empty state are means over any states that are degenerate with them. Those within 0.3 eV can differ, since a flatter band nearby can outweigh that state.", "The rest of the states lies in shells that aren't named, such as most elements' outer s, or in no orbital, as between the atoms. Most metals' empty p shells aren't projected on, so their neighbours' counts and shares take in part of that weight.", "The remaining notes are on the crystal's structure and ground state.", "The gap in r²SCAN+U may be too narrow, but a U on Mo or W can also open a gap in a crystal that is really a metal.", "r²SCAN+U can choose the wrong magnetic order, or give one to a crystal that really has none."], "caution": "The crystal's structure or ground state is in some doubt; see the notes after the results.", "values": {"filled_shells": {"Mo 4d": {"electrons_per_atom": 3.6, "centre_eV": -3.93, "lower_mark_eV": -7.8, "upper_mark_eV": -0.3}, "P 3p": {"electrons_per_atom": 1.0, "centre_eV": -6.39, "lower_mark_eV": -7.7, "upper_mark_eV": -3.2}, "O 2p": {"electrons_per_atom": 5.0, "centre_eV": -4.12, "lower_mark_eV": -7.9, "upper_mark_eV": -1.6}, "F 2p": {"electrons_per_atom": 5.6, "centre_eV": -4.87, "lower_mark_eV": -6.4, "upper_mark_eV": -3.1}}, "shares_within_0.3_eV_of_the_valence_band_top_percent": {"Mo 4d": 48, "O 2p": 44, "F 2p": 4, "P 3p": 1, "the rest": 3}, "shares_within_0.3_eV_of_the_conduction_band_bottom_percent": {"Mo 4d": 70, "O 2p": 21, "P 3p": 3, "F 2p": 2, "the rest": 5}, "shares_of_the_highest_filled_state_percent": {"O 2p": 47, "Mo 4d": 44, "F 2p": 4, "P 3p": 2, "the rest": 3}, "shares_of_the_lowest_empty_state_percent": {"Mo 4d": 71, "O 2p": 17, "P 3p": 3, "F 2p": 3, "the rest": 5}}, "structure": {"cell": {"a": 8.286, "b": 6.354, "c": 7.863, "beta": 117.68}, "sites": [["Mo", "4i", 0.1833, 0, 0.2117], ["P", "4i", 0.3654, 0, 0.6941], ["O", "4i", 0.2188, 0, 0.4859], ["O", "4i", 0.444, 0, 0.2939], ["O", "8j", 0.1537, 0.3075, 0.1986], ["F", "4i", 0.0956, 0, 0.9131]], "relaxed_in": "r²SCAN+U (U = 2.7 eV on Mo)", "starting_structure": "a calculated one from the Alexandria database"}, "ground_state": {"method": "r²SCAN+U", "program": "our DFT code", "energy_above_hull_meV_per_atom": 26, "magnetic_order": "antiferromagnetic"}, "notes_on_the_results": {"notes": ["The remaining notes are on the crystal's structure and ground state.", "The electrons with a U may settle in several states, and this is the lowest that a search found in this cell.", "A U works against bonds between atoms of Mo or W, and favours moments in their place: in our tests with r²SCAN, it removed the pairs of MoO₂'s measured structure, and took the real La₂Mo₂O₇ from 9 to 67 meV per atom above the hull. Here such atoms have moments and lie near enough to bond, so those moments, the structure and any gap may be false, and the crystal may seem more stable than it is."]}, "run_times": {"this_property": ["Our DFT code, r²SCAN+U single point with density of states (14 atoms, 6×6×6 k-mesh, 12×12×12 k-mesh for the density of states, spin-polarised): 2.5 min on 16 vCPUs (AMD EPYC)."]}}